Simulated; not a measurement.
{"material": "Al0.75Sc0.25N with In on 12.5% of the cation sites, stress-free", "series": ["Al0.75Sc0.25N with 6 X on cation sites, in a cell of 48 formula units, stress-free: the element X changes", "Al0.75Sc0.25N with n In on cation sites, in a cell of 48 formula units, stress-free: the number n changes", "Wurtzites with 6 In on cation sites, in a cell of 48 formula units, stress-free: the host changes"], "method": "Plane-wave PAW DFT in our DFT code, with static nuclei, in a neutral periodic cell of 48 formula units, Al30Sc12In6N48. Structures were searched with the learned potential PET-MAD, which also proposed the steps, and relaxed on r²SCAN+rVV10's forces at the k-point (¼, ¼, ¼). Values in r²SCAN, PBEsol and LDA are each relaxed again in that functional, on its own lattice, and HSE06's are single points on the r²SCAN+rVV10 structures. Energies, gaps and charges are taken on four k-points that include Γ, after a search for lower electronic states, which also tries spin in the main method, and in the others if the gap is narrow. A gap is between the last filled and the first empty level there, a defect's included. The smooth cutoff is centred at 570 eV, or 510 eV in HSE06. The cell's size and c/a are free, and it keeps its hexagonal or cubic shape. The cations are in one fixed quasi-random arrangement. Coordinations are Hoppe's effective ones, with their weighted bond lengths. The layered structure is the wurtzite's own cell, relaxed with each column's mean buckling held at zero, so it needn't be a minimum. Rock salt and zinc blende have a quasi-random arrangement of their own. Two cells' levels are lined up by the mean electrostatic potential at their N atoms. There is no vibrational, surface or interface energy.", "known_errors": ["The checks against measurements give mean differences, for r²SCAN+rVV10 unless another method is named. Our marks were set beforehand. A value's is in brackets, and changes between compositions or stresses have to be within 50% of their size, with 80% going the right way.", "The lattice constant a, against AlScN and GaScN films: 0.8% off on 13 values (mark 1%); the changes are 31% off; 9 of 9 go the right way. This met our marks.", "The ratio c/a, against AlScN, AlBN, GaScN and ZnMgO films: 0.9% off on 20 values (mark 1.5%); the changes are 33% off; 12 of 12 go the right way. This met our marks.", "The HSE06 gap, against AlScN, AlBN, AlYN and ZnMgO films: 12% off on 13 values (mark 10%); the changes are 39% off; 7 of 8 go the right way. This missed our marks.", "The dopant's share past which rock salt is lower than wurtzite, against where it first appears in films: 33% off on 4 values (mark 25%). This missed our marks. It's 49% against 35 to 40% in AlScN, 37% against 58% in ZnMgO, and 19% against 30% in AlCrN.", "Other dopants weren't checked, nor the effects of vacancies or strain.", "VASP's r²SCAN+rVV10 differs by 1% on 7 energies (of 339 meV per formula unit on average).", "In undoped crystals, on 33 energies (of 350 meV per formula unit on average), the differences from the RPA are 3% for r²SCAN+rVV10, 5% for r²SCAN, 9% for PBEsol, 6% for LDA and 4% for HSE06.", "A doped cell's stress-free phases are searched twice, the second time harder. So a lower form may remain.", "Another quasi-random arrangement of the dopants changed 36 energies between phases by 5% on average, and 27 meV per formula unit at most."], "energy_over_the_wurtzite_phase_meV_per_formula_unit": {"layered hexagonal (held flat)": {"r²SCAN+rVV10": 155.4, "r²SCAN": 166.4, "PBEsol": 122.0, "LDA": 116.3, "HSE06": 157.6, "methods_agree_on_the_sign": "yes"}, "rock salt": {"r²SCAN+rVV10": 232.5, "r²SCAN": 279.5, "PBEsol": 164.7, "LDA": 147.8, "HSE06": 251.6, "methods_agree_on_the_sign": "yes"}, "zinc blende": {"r²SCAN+rVV10": 85.2, "r²SCAN": 84.7, "PBEsol": 77.0, "LDA": 78.8, "HSE06": 89.0, "methods_agree_on_the_sign": "yes"}}, "lowest_of_these": {"r²SCAN+rVV10": "wurtzite", "r²SCAN": "wurtzite", "PBEsol": "wurtzite", "LDA": "wurtzite", "HSE06": "wurtzite"}, "changes": {"from": "AlN with Sc on 25% of the cation sites, stress-free", "the layered hexagonal (held flat) phase's energy over the wurtzite phase's, in meV per formula unit": {"r²SCAN+rVV10": 43.8, "r²SCAN": 44.1, "PBEsol": 47.2, "LDA": 49.9, "HSE06": 47.9, "methods_agree_on_the_sign": "yes"}, "the rock salt phase's energy over the wurtzite phase's, in meV per formula unit": {"r²SCAN+rVV10": 74.8, "r²SCAN": 77.1, "PBEsol": 90.2, "LDA": 94.4, "HSE06": 91.3, "methods_agree_on_the_sign": "yes"}, "the zinc blende phase's energy over the wurtzite phase's, in meV per formula unit": {"r²SCAN+rVV10": -14.6, "r²SCAN": -14.2, "PBEsol": -16.4, "LDA": -17.7, "HSE06": -14.7, "methods_agree_on_the_sign": "yes"}, "the wurtzite phase's gap, in eV": {"r²SCAN+rVV10": -0.51, "r²SCAN": -0.53, "PBEsol": -0.52, "LDA": -0.32, "HSE06": -0.63, "methods_agree_on_the_sign": "yes"}, "the wurtzite phase's last filled and first empty levels, in eV": {"HSE06": [0.29, -0.34]}}, "phases": {"wurtzite": {"search": "PET-MAD relaxed 51 starts, of which 51 kept this phase, and r²SCAN+rVV10 refined 2.", "r²SCAN+rVV10": {"a_A": 3.267, "c_A": 5.11, "c_over_a": 1.564, "mean_u": 0.3887, "least_and_most_buckling_of_a_column_A": [0.38, 0.69], "volume_per_cation_site_A3": 23.61, "by_element": {"Al": {"coordination": 4.0, "bond_A": 1.907, "bader_charge_e": 2.49}, "In": {"coordination": 4.0, "bond_A": 2.128, "bader_charge_e": 1.54}, "Sc": {"coordination": 4.0, "bond_A": 2.082, "bader_charge_e": 1.89}, "N": {"coordination": 3.7, "bond_A": 1.954, "bader_charge_e": -2.22}}}, "r²SCAN": {"a_A": 3.271, "c_A": 5.124}, "PBEsol": {"a_A": 3.27, "c_A": 5.11}, "LDA": {"a_A": 3.244, "c_A": 5.063}, "gap_eV": {"r²SCAN+rVV10": 3.42, "r²SCAN": 3.44, "PBEsol": 2.91, "LDA": 3.08, "HSE06": 4.18}}, "layered hexagonal (held flat)": {"r²SCAN+rVV10": {"a_A": 3.448, "c_A": 4.355, "c_over_a": 1.263, "mean_u": 0.5, "least_and_most_buckling_of_a_column_A": [0.0, 0.0], "volume_per_cation_site_A3": 22.42, "by_element": {"Al": {"coordination": 4.4, "bond_A": 1.974, "bader_charge_e": 2.51}, "In": {"coordination": 4.8, "bond_A": 2.17, "bader_charge_e": 1.62}, "Sc": {"coordination": 4.8, "bond_A": 2.118, "bader_charge_e": 1.89}, "N": {"coordination": 4.4, "bond_A": 2.022, "bader_charge_e": -2.24}}}, "r²SCAN": {"a_A": 3.452, "c_A": 4.364}, "PBEsol": {"a_A": 3.453, "c_A": 4.347}, "LDA": {"a_A": 3.427, "c_A": 4.305}, "gap_eV": {"r²SCAN+rVV10": 2.34, "r²SCAN": 2.36, "PBEsol": 1.94, "LDA": 1.9, "HSE06": 3.2}, "last_filled_and_first_empty_levels'_shifts_from_the_wurtzite_phase_eV": {"HSE06": [1.09, 0.12]}}, "rock salt": {"search": "PET-MAD relaxed 51 starts, of which 51 kept this phase, and r²SCAN+rVV10 refined 2.", "r²SCAN+rVV10": {"a_A": 4.257, "volume_per_cation_site_A3": 19.29, "by_element": {"Al": {"coordination": 5.8, "bond_A": 2.071, "bader_charge_e": 2.52}, "Sc": {"coordination": 5.9, "bond_A": 2.179, "bader_charge_e": 1.9}, "In": {"coordination": 5.9, "bond_A": 2.217, "bader_charge_e": 1.68}, "N": {"coordination": 5.7, "bond_A": 2.108, "bader_charge_e": -2.26}}}, "r²SCAN": {"a_A": 4.264}, "PBEsol": {"a_A": 4.257}, "LDA": {"a_A": 4.222}, "gap_eV": {"r²SCAN+rVV10": 2.17, "r²SCAN": 2.19, "PBEsol": 1.75, "LDA": 1.66, "HSE06": 3.04}, "last_filled_and_first_empty_levels'_shifts_from_the_wurtzite_phase_eV": {"HSE06": [0.97, -0.16]}}, "zinc blende": {"search": "PET-MAD relaxed 51 starts, of which 51 kept this phase, and r²SCAN+rVV10 refined 2.", "r²SCAN+rVV10": {"a_A": 4.563, "volume_per_cation_site_A3": 23.75, "by_element": {"Al": {"coordination": 4.0, "bond_A": 1.912, "bader_charge_e": 2.48}, "Sc": {"coordination": 4.0, "bond_A": 2.071, "bader_charge_e": 1.87}, "In": {"coordination": 4.0, "bond_A": 2.133, "bader_charge_e": 1.49}, "N": {"coordination": 3.8, "bond_A": 1.959, "bader_charge_e": -2.21}}}, "r²SCAN": {"a_A": 4.57}, "PBEsol": {"a_A": 4.565}, "LDA": {"a_A": 4.528}, "gap_eV": {"r²SCAN+rVV10": 3.26, "r²SCAN": 3.28, "PBEsol": 2.8, "LDA": 2.81, "HSE06": 3.99}, "last_filled_and_first_empty_levels'_shifts_from_the_wurtzite_phase_eV": {"HSE06": [-0.15, -0.33]}}}, "r²SCAN+rVV10_structure_of_the_wurtzite_phase": {"cell_A": [[9.8, 0.0, 0.0], [0.0, 11.316, 0.0], [0.0, 0.0, 10.22]], "fractional_positions": {"Al": "0.0004 0.0025 0.0007; 0.1624 0.2476 0.0092; 0.9967 0.1606 0.2484; 0.1656 0.4110 0.2473; 0.9911 0.0014 0.5008; 0.9944 0.1579 0.7566; 0.0020 0.4958 0.0061; 0.1578 0.9238 0.2573; 0.9979 0.5013 0.5020; 0.1594 0.7561 0.5104; 0.9916 0.6691 0.7537; 0.1585 0.9197 0.7465; 0.3362 0.1693 0.2583; 0.5019 0.4072 0.2615; 0.5121 0.2460 0.5007; 0.3331 0.4976 0.0154; 0.4999 0.7544 0.9973; 0.5074 0.9226 0.2563; 0.5054 0.7545 0.5038; 0.5038 0.9148 0.7451; 0.8388 0.2416 0.0041; 0.6675 0.1622 0.2566; 0.6716 0.0021 0.5021; 0.8313 0.2435 0.5005; 0.6744 0.1598 0.7465; 0.8353 0.7552 0.9948; 0.8337 0.9271 0.2484; 0.6689 0.4996 0.5019; 0.6705 0.6772 0.7538; 0.8381 0.9182 0.7524", "In": "0.1586 0.2483 0.4964; 0.1658 0.4170 0.7599; 0.0027 0.6719 0.2472; 0.8351 0.4106 0.7468; 0.6670 0.5024 0.9968; 0.8287 0.7534 0.5024", "Sc": "0.1594 0.7519 0.9847; 0.3276 0.9962 0.0092; 0.5025 0.2499 0.0015; 0.3346 0.9914 0.4828; 0.3338 0.1577 0.7452; 0.5027 0.4163 0.7380; 0.3339 0.6781 0.2432; 0.3330 0.5054 0.4800; 0.3378 0.6730 0.7428; 0.6708 0.9967 0.9924; 0.8345 0.4076 0.2499; 0.6640 0.6724 0.2424", "N": "0.0006 0.0023 0.1886; 0.1648 0.2444 0.1998; 0.9821 0.1573 0.4328; 0.1502 0.4248 0.4311; 0.9963 0.0001 0.6888; 0.1509 0.2374 0.7037; 0.0004 0.1652 0.9459; 0.1685 0.4155 0.9689; 0.0103 0.4927 0.1877; 0.1711 0.7739 0.1837; 0.0122 0.6614 0.4541; 0.1426 0.9128 0.4424; 0.0006 0.5160 0.6849; 0.1493 0.7571 0.7019; 0.9828 0.6538 0.9416; 0.1540 0.9272 0.9311; 0.3325 0.0025 0.2239; 0.5030 0.2458 0.2071; 0.3498 0.1719 0.4444; 0.5154 0.4076 0.4496; 0.3321 0.9808 0.6906; 0.5166 0.2380 0.6874; 0.3221 0.1693 0.9507; 0.4818 0.4200 0.9408; 0.3365 0.4877 0.2083; 0.4998 0.7711 0.1814; 0.3313 0.6926 0.4550; 0.5224 0.9113 0.4411; 0.3344 0.5041 0.6785; 0.5176 0.7578 0.6882; 0.3434 0.6588 0.9566; 0.4954 0.9093 0.9304; 0.6654 0.0039 0.1978; 0.8314 0.2315 0.1900; 0.6699 0.1638 0.4437; 0.8338 0.4135 0.4586; 0.6710 0.9967 0.6947; 0.8367 0.2301 0.6853; 0.6814 0.1710 0.9317; 0.8501 0.4034 0.9595; 0.6546 0.4927 0.2056; 0.8315 0.7705 0.1814; 0.6495 0.6576 0.4432; 0.8314 0.9314 0.4352; 0.6677 0.5202 0.6893; 0.8336 0.7559 0.7108; 0.6668 0.6851 0.9423; 0.8499 0.9144 0.9376"}}, "run_times": ["one phase's search with PET-MAD, and its r²SCAN+rVV10 relaxations in our DFT code, 6 runs (96 atoms): 120 to 236 s each on 8 vCPUs (AMD EPYC).", "one route's r²SCAN+rVV10 relaxations and elastic bands in our DFT code, with starts and steps from PET-MAD (96 atoms): 883 s on 8 vCPUs (AMD EPYC).", "r²SCAN+rVV10 single points in our DFT code, with a search for lower electronic states and Bader charges (96 atoms): 412 s on 16 vCPUs (AMD EPYC).", "the phases, bands and saddle relaxed again in r²SCAN, in our DFT code, with steps from PET-MAD (96 atoms): 680 s on 8 vCPUs (AMD EPYC).", "r²SCAN single points in our DFT code, with a search for lower electronic states (96 atoms): 425 s on 16 vCPUs (Intel Xeon).", "the phases, bands and saddle relaxed again in PBEsol, in our DFT code, with steps from PET-MAD (96 atoms): 569 s on 8 vCPUs (AMD EPYC).", "PBEsol single points in our DFT code, with a search for lower electronic states (96 atoms): 79 s on 16 vCPUs (AMD EPYC).", "the phases, bands and saddle relaxed again in LDA, in our DFT code, with steps from PET-MAD (96 atoms): 520 s on 8 vCPUs (AMD EPYC).", "LDA single points in our DFT code, with a search for lower electronic states (96 atoms): 51 s on 16 vCPUs (AMD EPYC).", "HSE06 single points in our DFT code, with a search for lower electronic states (96 atoms): 40 s on one H200."]}